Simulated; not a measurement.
{"material": "amorphous Ti₈₀Nb₂₀ oxide", "nominal_atomic_percent": {"Nb": 6.45, "O": 67.74, "Ti": 25.81}, "how_its_cells_were_made": "The learned potential PET-MAD-S 1.6 cooled 6 melts of about 98 atoms (starting temperature 2800 to 3300 K) at 62 to 73 K/ps, with its pressure corrected to DFT's, to 45% of their starting temperature, and then to 300 K in a few ps. VASP, in r²SCAN+rVV10 without spin, then relaxed each glass's atoms and volume at 0 K. Springs kept the hot anions from pairing. So fast a quench leaves more disorder than a real glass has, and the composition may really crystallise or unmix.", "cell": "Number 1 of 5. One cell's values scatter about the glass's.", "atoms_in_the_cell": {"Nb": 6, "O": 67, "Ti": 26}, "structure": {"method": "A learned potential's quench, last relaxed in r²SCAN+rVV10 by our DFT code.", "cubic_cell_side_angstrom": 10.657, "positions_angstrom": {"Nb": [[8.03, 6.91, 1.15], [5.0, 7.58, 8.98], [7.75, 2.81, 6.33], [10.32, 7.25, 3.4], [0.01, 3.74, 3.96], [10.14, 3.68, 0.31]], "O": [[9.38, 5.62, 0.32], [1.29, 4.74, 0.7], [2.57, 10.22, 4.39], [8.05, 1.13, 5.37], [7.46, 8.65, 1.58], [4.18, 4.66, 2.92], [1.86, 5.12, 7.61], [9.91, 7.85, 1.76], [6.6, 3.72, 2.75], [4.54, 2.48, 1.26], [2.93, 3.39, 9.48], [7.2, 7.27, 6.59], [8.24, 10.29, 10.01], [2.23, 8.9, 1.34], [8.34, 7.53, 9.95], [5.65, 3.7, 10.19], [0.97, 10.05, 9.8], [6.48, 5.88, 1.2], [8.52, 2.97, 10.28], [3.09, 0.64, 0.02], [3.62, 6.21, 8.81], [10.52, 10.19, 5.34], [1.09, 2.53, 7.6], [4.56, 7.65, 6.95], [0.65, 5.56, 3.18], [1.28, 8.2, 3.96], [3.65, 5.17, 0.61], [1.18, 7.01, 9.57], [6.07, 6.3, 4.31], [8.59, 3.26, 4.31], [2.96, 6.81, 2.66], [6.1, 0.94, 3.85], [5.78, 1.17, 9.85], [9.88, 3.39, 2.13], [1.87, 3.45, 3.16], [9.32, 3.04, 7.21], [0.03, 4.68, 5.58], [6.91, 9.21, 4.79], [5.15, 0.03, 6.33], [4.93, 8.18, 0.1], [4.31, 8.13, 4.25], [7.0, 3.9, 7.98], [6.21, 9.21, 8.54], [2.95, 1.81, 5.72], [4.37, 10.01, 2.06], [3.32, 5.68, 5.4], [7.08, 1.09, 1.63], [4.0, 1.31, 8.24], [1.74, 10.28, 7.24], [9.3, 8.06, 4.67], [8.41, 9.78, 7.04], [8.57, 5.98, 2.98], [0.57, 2.19, 10.57], [7.56, 4.79, 5.79], [0.44, 2.07, 4.6], [1.63, 0.83, 2.29], [10.08, 8.33, 8.46], [6.34, 6.33, 8.84], [10.0, 0.07, 1.16], [7.11, 1.48, 7.81], [5.78, 2.83, 5.75], [3.22, 8.87, 9.12], [0.22, 4.59, 9.27], [8.67, 0.04, 3.26], [9.29, 5.78, 7.86], [3.95, 1.73, 3.52], [1.67, 7.83, 6.76]], "Ti": [[5.13, 1.0, 2.24], [2.37, 1.34, 7.35], [5.93, 7.96, 5.47], [8.63, 9.89, 5.26], [2.38, 5.06, 2.15], [4.08, 2.1, 10.08], [6.97, 2.69, 9.39], [5.24, 4.39, 1.25], [8.26, 10.32, 1.27], [8.31, 9.1, 8.73], [0.95, 0.56, 0.59], [4.21, 6.2, 3.95], [2.09, 1.6, 3.78], [7.81, 1.59, 3.45], [7.35, 4.9, 3.86], [5.71, 0.3, 8.05], [0.24, 4.11, 7.38], [10.03, 6.57, 9.38], [1.31, 8.77, 8.65], [7.51, 5.71, 7.46], [1.36, 9.38, 5.55], [4.82, 1.47, 5.23], [3.52, 9.44, 0.25], [2.94, 6.52, 6.96], [2.26, 5.06, 9.64], [2.96, 8.81, 3.11]]}}, "density": {"method": "The volume that VASP's r²SCAN+rVV10 gave after the learned potential's quench.", "known_error": "It was 4% from the measured density (root mean square) in 45 oxide glasses and dense films.", "g_per_cm3": 3.94}, "thermal_conductivity": {"method": "Calculated by the harmonic theory of Allen and Feldman, in r²SCAN+rVV10 without spin, by our plane-wave PAW DFT code. That relaxed the cell's atoms again at its volume, to 0.003 eV/Å, and found its force constants by perturbation theory, at 500 eV and Γ. They were interpolated to 4×4×4 wavevectors, with the long-ranged forces of the Born charges. A mode's diffusivity sums its couplings to the others by the heat flux, and we gave that sum's delta function a Gaussian's standard deviation of 1.2 meV, which is four spacings of the lower half of the modes. The modes have Bose–Einstein statistics, and the structure is frozen at every temperature. Anharmonicity, the long free paths of sound waves, any electrons' heat and a film's interfaces are left out.", "known_error": "It usually reads low, and it failed its check on films. For about 55 bulk oxide glasses at room temperature, it gave a median 0.8 of the measured value, and 0.65 to 1.1 for eight in ten. About a quarter of those were measured as diffusivities, which we multiplied by our own heat capacities. For 19 oxide and nitride films the median was 0.8 too, but that range was 0.5 to 1.6, and it predicted the changes between one laboratory's films no better than assuming none. In–Zn and In–Ga–Zn oxides read 0.45 to 0.75, and no oxide of Hf or Zr could be checked. Other temperatures are nearly unchecked, and the cold values can be much lower still, as Si₃N₄'s was at 100 K.", "at_300_k_w_per_m_k": 1.09, "along_x_y_and_z_at_300_k_w_per_m_k": [1.13, 1.0, 1.15], "by_temperature_w_per_m_k": {"100 K": 0.509, "150 K": 0.733, "200 K": 0.894, "250 K": 1.01, "300 K": 1.09, "400 K": 1.2, "500 K": 1.26, "600 K": 1.3}}, "dielectric_response": {"method": "Perturbation theory in r²SCAN+rVV10 by our DFT code, on a shifted 2×2×2 mesh, with the ions' part from the harmonic modes at Γ. One soft mode can dominate that part in a cell.", "known_error": "These weren't themselves checked against measurements. In 356 oxide cells both constants were a median 2% above those of a method in VASP, whose static constant erred by about 25% against measured oxides. That one was 1.6 to 1.8 times too high for five of nine films with much La or Zr, and only 0.4 to 0.6 of the four highest measured constants, those of Nb₂O₅, SrTa₂O₆, LaLuO₃ and a bismuth borate.", "electronic_dielectric_constant": 5.26, "static_dielectric_constant": 27.2, "mean_born_charges_e": {"Nb": 6.43, "O": -2.64, "Ti": 5.32}}, "notes_on_the_results": {"remarks": ["One melt gave no relaxation. The relaxation stalled."]}, "run_times": ["r²SCAN+rVV10 relaxation, perturbation theory with a field and Allen–Feldman sums in our DFT code (99 atoms): 560 s on 16 vCPUs (AMD EPYC)."]}